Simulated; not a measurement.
{"formula": "Na21Ba14CaN6", "space_group": "C2/m", "property": "orbital make-up of the electronic states", "method": {"name": "r²SCAN, with Löwdin's projections of the states", "program": "our DFT code", "known_error": "In our tests on 61 crystals, our DFT code and VASP agreed within 0.05 eV on a centre and 1 point on a share nine times in ten, but another choice of orbitals often changes a share by 10 to 60% of itself, and typically moves a centre by 0.1 eV, or by 0.3 for an early metal's d and 0.7 for a metal's p."}, "notes": ["Our DFT code projects the states on free atoms' orbitals, made orthogonal by Löwdin's method, and our own script averages over energy, so counts and shares are approximate.", "A shell's centre is the mean energy of the middle 80% of its filled states, over all its element's atoms, and its marks are the means around their 10% and 90% points. Its count includes its share of the bonds, so a formally empty shell has one too.", "What a shell has below the lowest energy that is counted, as in the 2s bands of N, O and F, is left out, so its count can be short.", "Energies are from the Fermi level, and states are counted down to −12 eV, or −17 for Ba 5p. A shell may have gaps between its marks, so its centre is a mean and needn't be a level. Weight in a distant band can pull a mark far out, and the centre too.", "Densities of states are of both spins, and are converged to about 5%, except beside narrow peaks and in dips. Those at the Fermi level are averaged over about 0.1 eV, so beside a steep edge they take in its tail.", "The empty d shells of Ba and Ca are projected on for the shares, and not for the counts.", "The d shells of Ba and Ca are wide enough to take in part of the neighbours' states, so their weight at the Fermi level can be too high.", "These states are calculated without spin–orbit coupling, which would split Ba 5p."], "caution": "Some of these results are doubtful; see the notes after them.", "values": {"filled_shells": {"Ba 5p": {"electrons_per_atom": 6.0, "centre_eV": -14.09, "lower_mark_eV": -14.9, "upper_mark_eV": -13.1}, "N 2p": {"electrons_per_atom": 4.7, "centre_eV": -2.0, "lower_mark_eV": -2.4, "upper_mark_eV": -1.6}}, "states_at_the_fermi_level_per_eV_per_atom": 0.45, "mean_states_per_eV_per_atom_in_ranges_from_the_fermi_level": {"−1.5 to 0 eV": 0.38, "−0.3 to 0 eV": 0.45, "0 to 0.3 eV": 0.49, "0 to 1.5 eV": 0.74}, "shares_at_the_fermi_level_percent": {"Ba 5d": 34, "N 2p": 3, "the rest": 63}, "states_at_the_fermi_level_per_eV_per_atom_of_its_element": {"Ba 5d": 0.46, "Ca 3d": 0.019, "N 2p": 0.089}}, "structure": {"cell": {"a": 21.495, "b": 12.645, "c": 16.264, "beta": 129.31}, "sites": [["Na", "2a", 0, 0, 0], ["Na", "4e", 0.25, 0.25, 0], ["Na", "4h", 0, 0.1792, 0.5], ["Na", "4i", 0.1347, 0, 0.4678], ["Na", "4i", 0.1791, 0, 0.0294], ["Na", "4i", 0.1959, 0, 0.2903], ["Na", "4i", 0.4451, 0, 0.5465], ["Na", "8j", 0.1481, 0.3524, 0.7187], ["Na", "8j", 0.1998, 0.2716, 0.5532], ["Ba", "4i", 0.1976, 0, 0.7723], ["Ba", "4i", 0.3749, 0, 0.7366], ["Ba", "4i", 0.3998, 0, 0.088], ["Ba", "8j", 0.0076, 0.2167, 0.2233], ["Ba", "8j", 0.1149, 0.2904, 0.0931], ["Ca", "2b", 0, 0.5, 0], ["N", "4i", 0.3461, 0, 0.88], ["N", "8j", 0.0069, 0.3574, 0.1169]], "relaxed_in": "r²SCAN", "starting_structure": "a calculated one from the Materials Project"}, "ground_state": {"method": "r²SCAN", "program": "our DFT code", "energy_above_hull_meV_per_atom": 1, "magnetic_order": "none"}, "notes_on_the_results": {"notes": ["Within 1.5 eV of the Fermi level the density of states, per eV and atom and averaged over about 0.1 eV, is highest (0.97) at +0.85 eV. Within 1.5 eV of the Fermi level it is lowest (0.34) at −1.40 eV.", "The rest of the states lies in shells that aren't named, such as most elements' outer s, or in no orbital, as between the atoms. At the Fermi level it is so large that the named shells are a poor description. Most metals' empty p shells aren't projected on, so their neighbours' counts and shares take in part of that weight."]}, "run_times": {"this_property": ["Our DFT code, r²SCAN single point with density of states, 2 runs (42 atoms, 4×4×4 k-mesh, 7×7×7 k-mesh for the density of states): 8.9 to 9.5 min each on 16 vCPUs (AMD EPYC).", "Of these, the runs added for the analysis of the shells (methods run: r²SCAN) used 2.4 vCPU-hours.", "Of these, the runs added for the analysis of the Fermi level (methods run: r²SCAN) used 2.5 vCPU-hours.", "A calculation may also rest on runs that weren't added for it."]}}